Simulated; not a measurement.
{"material": "amorphous As₁₁Se₆₁Te₂₈", "family": "selector and phase-change alloys", "design": {"base": "Se", "second": "Te", "second_percent": 28, "third": "As", "third_percent": 11, "fourth": null, "fourth_percent": 0}, "nominal_atomic_percent": {"As": 11.0, "Se": 61.0, "Te": 28.0}, "method": "A learned potential (a NEP) made 4 melts of about 99 atoms at 1400 K. The DFT code then cooled them on r²SCAN+rVV10's own forces, from 1200 to 300 K at 14 K/ps under 0.3 GPa, at Γ, with large-core PAW datasets, a cutoff of 300 eV, a smearing of 0.15 eV, steps of 10 fs and a loose convergence of the electrons. It then relaxed the atoms and the volume at 0 K, with its usual datasets. The load was chosen to bring six trial glasses near their measured densities when a learned potential cooled them. So fast a quench leaves more disorder than a real glass has, and the composition may really crystallise or unmix. The DFT code calculated the cells in r²SCAN+rVV10 at Γ, without spin. A cell counts as relaxed if no force is over 0.15 eV/Å. A learned potential proposes how the ions follow a strain or a field, and directions in which it slides are pinned. That can leave one cell's modulus a fifth too high. The moduli are Voigt's averages, an upper bound. Neighbours are counted within 0.4 Å of the sum of their covalent radii but not across four-membered rings, and their means are over the atoms. The mean bond length averages each kind of bond's median. The formation energy is from the elements' crystals, in the same build and at the same cutoff but on their own k-meshes, with no correction. The electrons' responses are plain r²SCAN's. ε∞ and the Born charges are by perturbation theory, on a shifted 2×2×2 mesh. The spectrum is the DFT code's, of independent electrons on a 2×2×2 mesh, with the empty bands raised by HSE06's shift. Tauc's line is fitted where α is 100,000 to 400,000 per cm. The index is at 1550 nm, from that spectrum alone. The index leaves out the defects' absorption, below the Tauc gap or under 0.25 eV in r²SCAN. From that cut up to the foot of the range of Tauc's fit, or to 0.2 eV above the cut if that is higher, ε₂ is capped by a curve of Tauc's form, (1 − cut/E)², which is scaled to meet the spectrum there, so that ε₂ falls to zero with no step. That shape is a choice. The index's standard error holds the cut and the cap still. A nearly gapless cell's index can be a fifth from the others'. In plain r²SCAN the mean gap of the cells is 0.93 eV at Γ, but 0.82 eV on the spectrum's mesh, so a gap at Γ can overstate a cell's band gap.", "check_against_measurements": "None of these values has been checked against measurements.", "density_g_per_cm3": {"mean": 4.757, "standard_error": 0.046, "cells": 4}, "youngs_modulus_gpa": null, "refractive_index": {"mean": 3.165, "standard_error": 0.063, "cells": 4}, "static_dielectric_constant": {"mean": 14.913, "standard_error": 1.165, "cells": 4}, "tauc_gap_ev": {"mean": 1.114, "standard_error": 0.035, "cells": 4}, "mean_coordination": {"mean": 2.136, "standard_error": 0.011, "cells": 4}, "mean_bond_length_angstrom": {"mean": 2.499, "standard_error": 0.006, "cells": 4}, "formation_energy_ev_per_atom": {"mean": 0.056, "standard_error": 0.003, "cells": 4}, "reuss_lower_bound_on_youngs_modulus_gpa": null, "neighbours": {"As": {"As": {"number": 0.091, "median_distance_angstrom": 2.506}, "Se": {"number": 2.75, "median_distance_angstrom": 2.42}, "Te": {"number": 0.159, "median_distance_angstrom": 2.656}}, "Se": {"As": {"number": 0.5, "median_distance_angstrom": 2.42}, "Se": {"number": 0.76, "median_distance_angstrom": 2.364}, "Te": {"number": 0.711, "median_distance_angstrom": 2.572}}, "Te": {"As": {"number": 0.063, "median_distance_angstrom": 2.656}, "Se": {"number": 1.55, "median_distance_angstrom": 2.572}, "Te": {"number": 0.541, "median_distance_angstrom": 2.783}}}, "spectrum": {"note": "Near and below the gap it includes the defect states that so fast a quench leaves. There one cell's transition can dominate, and so coarse a mesh can exaggerate it.", "photon_energy_ev": [0.1, 0.6, 1.1, 1.6, 2.1, 2.6, 3.1, 3.6, 4.1], "epsilon_2": [0.0, 0.0, 0.009, 2.831, 7.043, 9.796, 11.193, 10.983, 9.662]}, "each_cells_hse06_gap_between_levels_at_gamma_ev": [1.185, 1.455, 1.233, 1.546], "hse06_shift_of_the_spectrum_ev": 0.449, "each_cells_refractive_index": [3.271, 2.996, 3.255, 3.129], "notes_on_the_results": {"why_null": "Values of youngs_modulus_gpa and reuss_lower_bound_on_youngs_modulus_gpa that aren't known to be sound are left out.", "remarks": ["HSE06's highest filled and lowest empty levels at Γ may be a defect's.", "HSE06's shift is how much further apart it puts the six levels on each side of the gap, on average, than r²SCAN does.", "Tauc's line is fitted to the cells' mean r²SCAN spectrum of independent electrons, raised by HSE06's shift, where α is 100,000 to 400,000 cm⁻¹.", "The cells that have a spectrum have a mean density of 4.757 g/cm³.", "The index depends on the place and the shape of its cut. With a linear ramp from 0.2 eV below the cut to 0.2 eV above it, in place of the cap, it would be 3.164."]}, "run_times": ["melt and quench on a learned NEP in LAMMPS, and an anneal on PET-MAD-S 1.6, of which only 4 hot melts are used here, 6 runs (96 to 102 atoms): 799 to 2,026 s each on 4 vCPUs (AMD EPYC, Intel Xeon).", "r²SCAN+rVV10 dynamics in the DFT code, for one of a quench's four stages, 16 runs (96 to 102 atoms): 168 to 254 s each on one H100.", "r²SCAN+rVV10 relaxation, 4 runs (96 to 102 atoms): 221 to 1,079 s each on 8 vCPUs (Intel Xeon).", "r²SCAN optical spectrum and HSE06 levels in the DFT code, 4 runs (96 to 102 atoms): 301 to 347 s each on 16 vCPUs (Intel Xeon).", "r²SCAN+rVV10 elastic constants in the DFT code, with the ions' moves proposed by the learned potential PET-MAD-S 1.6, 4 runs (96 to 102 atoms): 276 to 487 s each on 16 vCPUs (AMD EPYC, Intel Xeon).", "r²SCAN response to a field in the DFT code, 4 runs (96 to 102 atoms): 23 to 30 s each on one H100.", "r²SCAN+rVV10 force constants in the DFT code, along moves proposed by the learned potential PET-MAD-S 1.6, 4 runs (96 to 102 atoms): 146 to 221 s each on 16 vCPUs (AMD EPYC)."]}